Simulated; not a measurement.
{"formula": "Tl4SiS4", "space_group": "Cc", "property": "dielectric response", "method": {"name": "r²SCAN perturbation theory for the field, and r²SCAN+rVV10 finite displacements for the vibrations, at 0 K", "program": "dft", "known_error": "In our tests against measurements, in r²SCAN, electronic permittivities of main-group and closed-shell compounds were typically 4% too high (65 crystals), and static ones from 20 to 40 were 16% off (20, mostly measured at room temperature)."}, "notes": ["The indices and the reflectance, at normal incidence, hold well below the gap and above the vibrations, and the polarisability is by Clausius and Mossotti's relation. A single permittivity is a mean over directions, and the single index and the reflectance follow from the mean electronic permittivity. The principal indices are listed lowest first, and the birefringence is their spread.", "Tensors have x along a and y in the plane of a and b, and a Born tensor is that of the atom at its site's listed position, with a row for each direction of the field. An element's sites are numbered in the structure's order.", "The listed frequencies are harmonic, at Γ and transverse, with each degenerate set given once. Stability away from Γ wasn't calculated.", "The static permittivity is for a cell that keeps its shape, so it leaves out any part from a piezoelectric strain.", "The values leave out spin–orbit coupling.", "The remaining notes are on the crystal's structure and ground state.", "The gap in r²SCAN+rVV10 is typically 20 to 30% too narrow, by our tests.", "With spin–orbit coupling a gap in r²SCAN+rVV10 is usually too narrow, so it needn't be nearer the real one than the gap without."], "structure": {"cell": {"a": 12.526, "b": 11.184, "c": 7.513, "beta": 112.79}, "sites": [["Tl", "4a", 0, -0.0022, 0], ["Tl", "4a", 0.0902, 0.2909, 0.4738], ["Tl", "4a", 0.1625, 0.374, 0.9953], ["Tl", "4a", 0.2967, 0.1133, 0.9042], ["Si", "4a", 0.3731, 0.2102, 0.4487], ["S", "4a", 0.2066, 0.1475, 0.2644], ["S", "4a", 0.3523, 0.3484, 0.6271], ["S", "4a", 0.456, 0.2779, 0.2709], ["S", "4a", 0.4693, 0.0641, 0.6211]], "relaxed_in": "r²SCAN+rVV10", "starting_structure": "a calculated one from the Materials Project"}, "values": {"static_permittivity": 26.6, "electronic_permittivity": 7.24, "ionic_permittivity": 19.4, "refractive_index": 2.69, "principal_refractive_indices": [2.62, 2.701, 2.748], "birefringence": 0.128, "reflectance_below_the_gap": 0.21, "electronic_polarisability_Å3_per_formula_unit": 39.1, "static_permittivity_tensor": [[34.6, 0, 0.7], [0, 25.8, 0], [0.7, 0, 19.5]], "electronic_permittivity_tensor": [[7.2, 0, 0.18], [0, 7.55, 0], [0.18, 0, 6.96]], "born_charges_e": [{"site": "Tl1", "mean": 2.03, "tensor": [[1.54, -0.16, -0.16], [-0.09, 2.67, 0.21], [-0.06, 0.14, 1.88]]}, {"site": "Tl2", "mean": 2.04, "tensor": [[2.49, -0.27, 0.05], [-0.19, 1.56, -0.18], [0.04, -0.09, 2.06]]}, {"site": "Tl3", "mean": 1.92, "tensor": [[2.44, 0.03, 0.32], [-0.04, 1.77, -0.14], [0.26, -0.29, 1.55]]}, {"site": "Tl4", "mean": 2.13, "tensor": [[1.78, -0.17, -0.05], [-0.14, 2.55, 0.11], [-0.05, 0.12, 2.05]]}, {"site": "Si", "mean": 2.64, "tensor": [[2.81, 0.13, 0.25], [-0.1, 2.51, 0.03], [0.07, -0.08, 2.6]]}, {"site": "S1", "mean": -2.77, "tensor": [[-2.98, 0.12, -0.32], [-0.17, -2.64, -0.25], [-0.39, -0.01, -2.7]]}, {"site": "S2", "mean": -2.68, "tensor": [[-2.81, -0.26, 0.06], [-0.4, -2.93, -0.66], [0.32, -0.57, -2.3]]}, {"site": "S3", "mean": -2.61, "tensor": [[-2.75, -0.11, 0.26], [-0.36, -2.52, -0.15], [0.18, -0.06, -2.56]]}, {"site": "S4", "mean": -2.69, "tensor": [[-2.53, -0.18, -0.41], [-0.48, -2.97, -0.15], [-0.37, -0.16, -2.57]]}], "infrared_active_frequencies_cm-1": [20, 22, 27, 28, 29, 31, 32, 33, 36, 37, 39, 40, 43, 46, 49, 51, 56, 58, 61, 69, 69, 81, 86, 96, 108, 110, 110, 118, 122, 126, 136, 144, 144, 179, 191, 195, 204, 227, 228, 242, 242, 249, 250, 386, 388, 491, 493, 498, 499, 505, 509], "permittivity_that_each_adds": [4.31, 0.57, 0.28, 0.3, 0.13, 0.0, 0.5, 0.29, 0.0, 0.14, 0.42, 0.02, 0.32, 0.08, 0.15, 0.12, 0.12, 0.08, 1.0, 0.06, 0.05, 2.32, 1.05, 2.98, 0.66, 0.84, 0.49, 0.1, 0.16, 0.28, 0.22, 0.01, 0.31, 0.02, 0.0, 0.0, 0.0, 0.01, 0.07, 0.09, 0.13, 0.08, 0.11, 0.0, 0.0, 0.1, 0.17, 0.03, 0.01, 0.16, 0.02], "other_optical_frequencies_cm-1": [], "highest_polar_longitudinal_frequency_cm-1": 523}, "ground_state": {"method": "r²SCAN+rVV10", "program": "dft", "energy_above_hull_meV_per_atom": 0, "magnetic_order": "none"}, "notes_on_the_results": {"notes": ["Of the 19.4 that the ions add to the mean permittivity, 4.31 comes from the vibration at 20 cm⁻¹ (kinetic energy 88% Tl and 11% S), 2.98 from that at 96 cm⁻¹ (60% S, 26% Tl and 14% Si) and 2.32 from that at 81 cm⁻¹ (57% S and 35% Tl). The polar vibrations' mean frequency, weighted by what each adds and taken over inverse squares, is 36 cm⁻¹.", "The lowest optical vibration's kinetic energy is 88% Tl and 11% S, and the highest one's 65% Si and 35% S."]}, "run_times": {"this_property": ["r²SCAN+rVV10 finite-difference Γ-point phonons with their ground state (18 atoms, 36 k-points): 3.8 min on 16 vCPUs (AMD EPYC).", "r²SCAN DFPT permittivity and Born charges with their ground state (18 atoms, 36 k-points, further k-points of its own for the field's response): 52 s on 16 vCPUs (AMD EPYC).", "Together these used 74 vCPU-minutes."]}}